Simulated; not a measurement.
{"formula": "Cd4ZnS5", "space_group": "R3m", "property": "doping limits", "method": {"name": "r²SCAN supercells of the charged native defects, at one k-point, corrected for their size, and set against HSE06's band edges", "program": "VASP 6.6.1, with our DFT code for the band edges and the permittivity, and pydefect 0.10.1 for the correction", "known_error": "Where two crystals' limits differed by 0.75 eV or more, the one with the lower value had reached the higher measured carrier density in 26 of 26 p-type pairs, mostly against three oxides, and 36 of 47 n-type ones, and in wide gaps the limits can be too hopeful by 0.7 eV or more."}, "notes": ["The limits are from vacancies of Cd, Zn and S; interstitial Cd, Zn and S; the antisites S on Cd, S on Zn, Cd on S and Zn on S. Of the sites of Cd and S, only three each were calculated. Net charges are in brackets, with any spin. With its electrons paired, each is taken at its usual charges, or, if it has none, at growing charges of both signs, up to one that is too great for it, and beyond 4 only as far as its ions' full charges lead. Unpaired electrons are tried where one of those states has a level for them. A listed state needn't be the defect's stable one anywhere in the gap, and at a high charge may include carriers that the host traps beside it. The supercell has 70 atoms, and its images lie 10.8 Å apart. There, at one mean-value k-point, away from Γ, VASP relaxed 92 defect structures with PBEsol, and then, with r²SCAN, each defect's best at each charge that it held. A relaxation stops, often at its first step in the second functional, once it is predicted to gain under 4 meV more in the first or 8 meV in the second, and that gain is counted. One that runs out of steps may have up to 50 meV left. The size correction (after Kumagai and Oba) uses a static permittivity of 8.9 to 9.4 by axis.", "A limit is the Fermi level at which the first of these native defects costs nothing, and says nothing of whether a dopant dissolves or is shallow.", "The remaining notes are on the crystal's structure and ground state.", "The gap in r²SCAN is typically 20 to 30% too narrow, by our tests."], "caution": "Some of these results are doubtful; see the notes after them.", "structure": {"cell": {"a": 4.078, "c": 50.371}, "sites": [["Cd", "3a", 0, 0, 0], ["Cd", "3a", 0, 0, 0.1963], ["Cd", "3a", 0, 0, 0.4019], ["Cd", "3a", 0, 0, 0.5981], ["Zn", "3a", 0, 0, 0.7988], ["S", "3a", 0, 0, 0.0503], ["S", "3a", 0, 0, 0.2465], ["S", "3a", 0, 0, 0.4524], ["S", "3a", 0, 0, 0.6484], ["S", "3a", 0, 0, 0.8449]], "relaxed_in": "r²SCAN", "starting_structure": "a calculated one from the Alexandria database"}, "values": {"host_band_gap_eV": 2.2, "p_type_limit_above_valence_band_eV": -0.01, "n_type_limit_below_conduction_band_eV": -0.58, "growth_for_these_limits": "the best for each doping"}, "ground_state": {"method": "r²SCAN", "program": "our DFT code", "energy_above_hull_meV_per_atom": 24, "magnetic_order": "none"}, "notes_on_the_results": {"notes": ["Aligned by the mean electrostatic potential, HSE06's valence-band top lies 0.39 eV below r²SCAN's, and its conduction-band bottom 0.20 eV above r²SCAN's, whose gap is 1.61 eV with the supercell's settings. The chemical potentials are bounded by the crystal's competing phases, calculated in our DFT code with r²SCAN at 0 K. Any lower form of its own formula is ignored. These energies put the crystal 24 meV per atom above its competing phases of other formulas, which is within the functional's error, so it is taken as level with them, which narrows the chemical potentials' range or fixes them.", "p-type limit: −0.01 eV, counted from the valence-band top into the gap, and so inside the band. Only with the Fermi level there would interstitial Zn (2+) cost nothing. By HSE06's edges that is too near the edge to tell whether p-type doping is hindered. This is with chemical potentials, counted from the elements at 0 K, of −1.62 eV for Cd, −1.96 eV for Zn and 0.00 eV for S, in equilibrium with elemental S, solid CdS from the Materials Project and solid ZnS from the Materials Project.", "In that growth, with the Fermi level at the valence-band top, the formation energies, in the order in which the donors would pin it, are 0.02 eV for interstitial Zn (2+), 0.16 eV for the S vacancy (2+), 0.48 eV for interstitial Cd (2+), 0.64 eV for S on Zn (2+), 1.76 eV for Zn on S (4+), 1.86 eV for Cd on S (4+), 1.95 eV for Cd on S (3+, spin 1/2), 0.67 eV for S on Zn (+, spin 1/2), 1.42 eV for S on Cd (2+), 2.49 eV for Zn on S (3+, spin 1/2), 1.91 eV for Cd on S (2+), 1.39 eV for S on Cd (+, spin 1/2), 2.84 eV for Zn on S (2+), 2.04 eV for the S vacancy (+, spin 1/2), 2.46 eV for interstitial Cd (+, spin 1/2), 2.67 eV for interstitial Zn (+, spin 1/2), 3.72 eV for Cd on S (+, spin 1/2) and 4.35 eV for Zn on S (+, spin 1/2). Where a defect costs more at a greater charge, by these energies it never takes that charge with the Fermi level in the gap. Interstitial Zn (2+) has 4 S at 2.31 to 2.37 Å.", "n-type limit: −0.58 eV, counted from the conduction-band bottom into the gap, and so inside the band. Only with the Fermi level there would the Zn vacancy (2−) cost nothing. This is with chemical potentials, counted from the elements at 0 K, of 0.00 eV for Cd, −0.34 eV for Zn and −1.62 eV for S, in equilibrium with elemental Cd, solid CdS from the Materials Project and solid ZnS from the Materials Project.", "In that growth, with the Fermi level at the conduction-band bottom, the formation energies, in the order in which the acceptors would pin it, are 1.16 eV for the Zn vacancy (2−), 1.54 eV for the Cd vacancy (2−), 1.73 eV for the S vacancy (2−), 1.32 eV for the S vacancy (−, spin 1/2), 2.98 eV for interstitial S (2−), 6.77 eV for Zn on S (4−), 3.43 eV for Cd on S (2−), 3.50 eV for Zn on S (2−), 2.39 eV for the Zn vacancy (−, spin 1/2), 2.67 eV for the Cd vacancy (−, spin 1/2), 2.69 eV for Cd on S (−, spin 1/2), 2.87 eV for Zn on S (−, spin 1/2) and 3.26 eV for interstitial S (−, spin 1/2). Where a defect costs more at a greater charge, by these energies it never takes that charge with the Fermi level in the gap. Around the Zn vacancy (2−), its 4 nearest S (at first 2.33 to 2.44 Å away) move by up to 0.2 Å outwards and 0.1 Å inwards.", "S on Cd (4+), S on Cd (3+), S on Zn (4+) and S on Zn (3+) are left out, since each doesn't hold that charge here, and takes electrons from the valence band or from distant atoms. Cd on S (4−), Cd on S (3−) and Zn on S (3−) are left out, since each doesn't hold that charge here, and gives electrons to the conduction band or to distant atoms. Whether a defect holds a charge was tested only in PBEsol or r²SCAN, so a state that is left out might be held with the Fermi level between r²SCAN's band edge and HSE06's. Both limits lie beyond r²SCAN's own band edges, so such a state could pin the Fermi level sooner. A hole or an electron in a wide orbital that is made of a band's own states is taken to move with that band's edge from r²SCAN to HSE06. The formation energies above include that change, which is 0.20 eV for interstitial Zn (+, spin 1/2) and 0.40 eV for Zn on S (4−)."]}, "run_times": {"this_property": ["Our DFT code, r²SCAN single point (10 atoms, 49 k-points): 5 s on 4 vCPUs (AMD EPYC 9R45).", "Our DFT code, HSE06 single point (10 atoms, 49 k-points): 45 s on 16 vCPUs (AMD EPYC).", "Our DFT code, r²SCAN single point with band energies (10 atoms, 100 k-points, bands at 4 k-points): 14 s on 4 vCPUs (Intel Xeon 6975P-C).", "Our DFT code, r²SCAN DFPT Γ-point phonons, permittivity and Born charges with their ground state (10 atoms, 100 k-points, further k-points of its own for the field's response): 55 s on 16 vCPUs (AMD EPYC).", "pydefect, finite-size charge corrections, 123 runs: 2 to 3 s each on 4 vCPUs, summing to 4.6 min.", "Its runs, timed or not, include those on the perfect crystal, and any on an element, but not those behind its hull of competing phases."]}}